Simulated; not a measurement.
{"material": "amorphous Ti₆₆Hf₁₉Y₁₅ oxide", "family": "amorphous high-κ oxides", "design": {"base": "Ti", "second": "Hf", "second_percent": 19, "third": "Y", "third_percent": 15, "fourth": null, "fourth_percent": 0, "nitrogen": 0}, "nominal_atomic_percent": {"Hf": 6.5, "O": 65.81, "Ti": 22.56, "Y": 5.13}, "method": "One cell of this glass, which learned potentials quenched from the melt and DFT then relaxed. One cell's values scatter about the glass's. Springs kept the hot anions from pairing. So fast a quench leaves more disorder than a real glass has, and the composition may really crystallise or unmix. VASP then calculated the cells in r²SCAN+rVV10 at one k-point, without spin. A cell counts as relaxed if no force is over 0.15 eV/Å. A learned potential proposes how the ions follow a strain or a field, and directions in which it slides are pinned. That can leave one cell's modulus a fifth too high. The moduli are Voigt's averages, an upper bound. Neighbours are counted within 1.32 times the cation's usual distance to its three nearest anions, and their means are over the cations. The mean bond length averages each kind of bond's median. The formation energy is from the elements' crystals and molecules, whose runs had their own cutoff and k-meshes, with no correction. The electrons' responses are plain r²SCAN's. The spectrum is of independent electrons on a finer mesh, with the empty bands raised by HSE06's shift. Tauc's line is fitted where α is 30,000 to 200,000 per cm, and no gap is given where it ends well below the cells' lowest transitions. The index is at 633 nm, from ε∞ in a finite field, with that spectrum's dispersion.", "check_against_measurements": {"summary": "Against measurements on dense films and bulk glasses of oxides and oxynitrides, this method's mean error, and its root-mean-square error in a change, were: density 1% low and 5% (45 cases); Young's modulus 18% low and 21% (29 cases); index 1% high and 3% (34 cases); dielectric constant κ 3% low and 37% (76 cases); Tauc gap 13% low and 23% (31 cases, and 1 with no value). Over amorphous materials of all sorts, they were 1% high and 2% for 50 bond lengths, and 1% high and 13% for 53 coordination numbers. No formation energy or thermal conductivity was compared.", "properties": {"density": {"bar": "met", "least_change_taken_as_resolved": "12%"}, "Young's modulus": {"bar": "missed, with an error in a change of 21% (23% among films), against a bar of 11% and 64% for predicting no change", "least_change_taken_as_resolved": "26%"}, "refractive index": {"bar": "missed, with an error in a change of 4.1% among films, against a bar of 3.5% and 19% for predicting no change", "least_change_taken_as_resolved": "7%"}, "dielectric constant κ": {"bar": "missed, with an error in a change of 37% (45% among films), against a bar of 15% and 90% for predicting no change", "least_change_taken_as_resolved": "57%"}, "Tauc gap": {"bar": "missed, with an error in a change of 23%, against a bar of 9% and 39% for predicting no change", "least_change_taken_as_resolved": "26%"}, "mean bond length": {"bar": "missed, with an error in a change of 2.7% among films, against a bar of 2% and 22% for predicting no change", "least_change_taken_as_resolved": "4%"}, "mean coordination number": {"bar": "missed, with an error in a change of 13% (15% among films), against a bar of 10% and 69% for predicting no change", "least_change_taken_as_resolved": "17%"}}}, "atoms_in_the_cell": {"Hf": 6, "O": 67, "Ti": 23, "Y": 6}, "density_g_per_cm3": 5.397, "youngs_modulus_gpa": 125.285, "mean_coordination": 6.314, "mean_bond_length_angstrom": 2.072, "formation_energy_ev_per_atom": -3.488, "static_dielectric_constant": 30.688, "refractive_index": 2.317, "tauc_gap_ev": 4.12, "bulk_modulus_gpa": 117.668, "shear_modulus_gpa": 47.365, "electronic_dielectric_constant": 5.097, "hse06_gap_between_levels_at_gamma_ev": 4.306, "failures": [], "structure_from_the_learned_potential": {"cubic_cell_side_angstrom": 10.521, "positions_angstrom": {"Hf": [[6.636, 9.954, 1.407], [1.037, 1.545, 2.49], [3.279, 2.785, 4.844], [0.807, 7.323, 4.819], [7.246, 4.733, 0.254], [9.72, 1.85, 5.307]], "O": [[4.126, 3.25, 2.491], [3.92, 5.941, 1.876], [10.111, 0.033, 1.935], [9.193, 2.795, 3.558], [0.995, 5.587, 1.726], [3.645, 5.054, 8.491], [4.84, 8.998, 2.106], [5.203, 3.792, 10.492], [7.672, 9.347, 6.61], [2.267, 0.5, 7.98], [2.348, 1.43, 0.824], [8.886, 0.034, 4.581], [6.69, 2.836, 8.012], [7.64, 1.773, 5.937], [8.234, 8.744, 0.63], [1.863, 6.604, 10.118], [4.452, 2.726, 6.819], [3.09, 9.614, 10.14], [9.389, 8.115, 5.012], [4.887, 0.869, 1.136], [9.667, 3.376, 6.624], [5.885, 9.944, 4.576], [7.407, 7.671, 8.731], [5.649, 7.478, 6.709], [8.321, 6.023, 7.049], [5.478, 2.252, 4.624], [10.353, 2.603, 1.304], [7.68, 8.725, 2.869], [10.058, 7.588, 2.404], [6.999, 3.438, 1.85], [5.126, 6.899, 4.083], [8.889, 6.112, 10.327], [6.354, 5.212, 9.075], [1.551, 6.373, 6.407], [8.394, 10.401, 8.896], [9.957, 0.641, 6.941], [0.171, 8.492, 10.458], [7.252, 0.973, 2.685], [2.734, 0.318, 3.02], [5.604, 4.866, 6.778], [6.623, 6.246, 1.426], [0.82, 9.172, 3.754], [4.596, 7.121, 10.077], [7.254, 4.216, 4.782], [0.359, 0.346, 9.685], [3.123, 8.467, 4.687], [2.419, 8.415, 1.807], [3.774, 2.152, 9.158], [0.927, 1.167, 4.537], [3.952, 4.614, 4.66], [5.194, 10.215, 7.831], [8.096, 0.873, 0.509], [10.304, 5.397, 4.853], [0.677, 2.862, 9.005], [2.261, 6.406, 3.676], [7.813, 6.344, 3.683], [0.006, 5.386, 8.348], [3.309, 8.114, 7.881], [1.062, 9.153, 6.16], [8.599, 3.344, 10.241], [9.926, 8.255, 7.854], [1.852, 3.579, 6.144], [3.341, 0.783, 5.681], [8.986, 5.071, 2.014], [5.98, 9.505, 10.036], [2.613, 4.085, 0.557], [1.806, 3.257, 3.348]], "Ti": [[1.037, 7.461, 1.156], [6.631, 6.264, 7.608], [9.589, 9.332, 3.287], [5.043, 3.74, 8.502], [8.243, 7.006, 1.873], [2.47, 4.824, 2.495], [9.224, 6.699, 8.541], [2.184, 10.046, 4.88], [4.367, 8.685, 9.234], [3.789, 7.552, 3.047], [6.791, 0.853, 4.445], [4.061, 2.592, 0.829], [6.999, 9.435, 8.387], [8.848, 4.783, 3.839], [3.431, 5.712, 10.2], [0.539, 4.688, 6.593], [9.445, 10.032, 0.088], [1.753, 1.562, 9.453], [3.479, 10.151, 1.454], [6.355, 3.178, 6.061], [9.495, 9.455, 6.418], [3.969, 0.998, 7.511], [8.445, 2.316, 1.67]], "Y": [[3.783, 6.361, 6.203], [6.925, 8.052, 4.903], [5.676, 4.86, 3.193], [0.124, 4.45, 0.011], [1.417, 8.971, 8.521], [8.86, 2.094, 8.406]]}}, "structure_relaxed_by_dft": {"cubic_cell_side_angstrom": 10.514, "positions_angstrom": {"Hf": [[6.62, 9.947, 1.417], [1.026, 1.541, 2.496], [3.274, 2.779, 4.845], [0.795, 7.318, 4.784], [7.234, 4.716, 0.245], [9.724, 1.857, 5.321]], "O": [[4.151, 3.234, 2.48], [3.929, 5.934, 1.882], [10.067, 0.064, 1.95], [9.219, 2.769, 3.553], [0.999, 5.576, 1.72], [3.647, 5.044, 8.516], [4.835, 8.981, 2.099], [5.257, 3.732, 10.481], [7.666, 9.345, 6.609], [2.25, 0.497, 7.977], [2.351, 1.419, 0.837], [8.904, 0.038, 4.595], [6.694, 2.864, 7.993], [7.642, 1.774, 5.927], [8.223, 8.738, 0.639], [1.853, 6.614, 10.101], [4.439, 2.728, 6.819], [3.078, 9.616, 10.134], [9.377, 8.115, 5.006], [4.891, 0.85, 1.144], [9.65, 3.389, 6.625], [5.89, 9.934, 4.566], [7.399, 7.666, 8.728], [5.643, 7.491, 6.714], [8.311, 6.042, 7.029], [5.461, 2.25, 4.63], [10.358, 2.606, 1.284], [7.677, 8.713, 2.871], [10.054, 7.568, 2.432], [7.029, 3.439, 1.871], [5.131, 6.897, 4.088], [8.873, 6.122, 10.324], [6.319, 5.232, 9.075], [1.542, 6.379, 6.387], [8.405, 10.381, 8.884], [9.958, 0.647, 6.948], [0.166, 8.487, 10.467], [7.27, 0.961, 2.688], [2.716, 0.304, 3.021], [5.587, 4.871, 6.76], [6.624, 6.235, 1.427], [0.811, 9.171, 3.742], [4.59, 7.131, 10.097], [7.256, 4.192, 4.771], [0.359, 0.347, 9.7], [3.108, 8.438, 4.684], [2.415, 8.412, 1.807], [3.768, 2.15, 9.157], [0.937, 1.168, 4.542], [3.936, 4.609, 4.636], [5.18, 10.214, 7.83], [8.075, 0.876, 0.486], [10.301, 5.396, 4.833], [0.675, 2.853, 8.99], [2.262, 6.4, 3.658], [7.816, 6.326, 3.677], [10.507, 5.389, 8.338], [3.314, 8.107, 7.877], [1.055, 9.151, 6.157], [8.603, 3.356, 10.221], [9.917, 8.25, 7.855], [1.836, 3.57, 6.126], [3.332, 0.78, 5.675], [8.995, 5.064, 1.997], [5.979, 9.5, 10.027], [2.63, 4.081, 0.555], [1.822, 3.248, 3.332]], "Ti": [[1.028, 7.449, 1.174], [6.619, 6.259, 7.598], [9.555, 9.336, 3.289], [5.021, 3.736, 8.497], [8.244, 6.993, 1.848], [2.473, 4.816, 2.494], [9.209, 6.706, 8.541], [2.169, 10.033, 4.878], [4.361, 8.683, 9.237], [3.797, 7.55, 3.04], [6.775, 0.871, 4.443], [4.073, 2.576, 0.824], [6.99, 9.426, 8.384], [8.845, 4.77, 3.82], [3.416, 5.727, 10.214], [0.534, 4.699, 6.582], [9.427, 10.027, 0.071], [1.758, 1.559, 9.452], [3.458, 10.144, 1.453], [6.351, 3.184, 6.069], [9.488, 9.459, 6.418], [3.956, 0.996, 7.502], [8.461, 2.296, 1.672]], "Y": [[3.78, 6.394, 6.158], [6.937, 8.035, 4.907], [5.686, 4.852, 3.195], [0.128, 4.447, 10.512], [1.415, 8.95, 8.519], [8.86, 2.095, 8.414]]}}, "run_times": ["melt and quench on the learned potential PET-MAD-S 1.6 (with VASP's single points, to correct its pressure), 6 runs (97 to 102 atoms): 5,842 to 8,976 s each on 4 vCPUs (AMD EPYC).", "r²SCAN+rVV10 relaxation in VASP, 6 runs (97 to 102 atoms): 380 to 4,246 s each on 16 vCPUs (AMD EPYC).", "r²SCAN response to a field in VASP, 4 runs (97 to 102 atoms): 940 to 2,120 s each on 16 vCPUs (AMD EPYC, Intel Xeon).", "r²SCAN+rVV10 force constants in VASP, 4 runs (97 to 102 atoms): 655 to 910 s each on 16 vCPUs (AMD EPYC, Intel Xeon).", "r²SCAN+rVV10 elastic constants in VASP, 6 runs (97 to 102 atoms): 906 to 2,008 s each on 16 vCPUs (AMD EPYC, Intel Xeon).", "HSE06 levels in VASP, 4 runs (97 to 102 atoms): 213 to 543 s each on 16 vCPUs (AMD EPYC, Intel Xeon).", "r²SCAN optical spectrum in VASP, 4 runs (97 to 102 atoms): 655 to 1,086 s each on 16 vCPUs (AMD EPYC)."]}